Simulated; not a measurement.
{"series": "Core levels after adsorption of HI on the close-packed faces of bare metals", "what_changes": "the metal", "about": "These values are gathered from the members' own records, and the series may have further members that aren't given here. A pair of members is compared in the methods that have both. The methods disagree on it if two put it in opposite orders, each by more than any stated margin, and it's otherwise too close to tell if one is within that margin. Signs are counted likewise. A percentage is null where the mean size is within the margin. Agreement between methods doesn't show that they're right.", "quantities": [{"quantity": "I 3d5/2 binding energy from the Fermi level, in eV", "methods_and_checks": ["Plane-wave PAW DFT in VASP 6.6.1, as the difference of total energies with and without a core hole, corrected on a surface for the hole's periodic images. Each functional takes the same structure, which r²SCAN+rVV10 in our DFT code relaxed, mostly from a learned potential's proposal. Each element's binding energies are tied to one measured line, so the functionals' agreement on their size shows little, and it's their changes between members that test them. The runs have a frozen core, and on our test molecules r²SCAN's 2p shifts of Al, Si, P and S were on average 6 to 7% larger than all-electron PySCF's, by up to 0.6 eV, and some metals' were off by as large a share or more. A small shift whose initial- and final-state parts nearly cancel can be off by a larger one. A member with unlike atoms of an element gives the sort that its note names. Unless the quantity names an element, that atom can be of another element from one member to the next, as the one that binds comes first. Outside metals each face has its own zero, its vacuum level, so a change of binding energy between faces includes that of their potentials, and spectra wouldn't show it as it stands. Members can differ in their site and coverage, and their own records have the known errors."], "members": [{"member": "bare Cu(111)", "note": "3d5/2 of I in HI, bonded to H, and to Cu of the surface; its sort is unchecked against measurements", "r²SCAN": 620.83, "RPBE": 620.76, "PBEsol": 620.72}, {"member": "bare Mo(110)", "note": "3d5/2 of I in HI, bonded to H, and to 2 Mo of the surface; its sort is unchecked against measurements", "r²SCAN": 620.99, "RPBE": 620.95, "PBEsol": 620.94}, {"member": "bare Ru(0001)", "note": "3d5/2 of I in HI, bonded to H, and to Ru of the surface; its sort is unchecked against measurements", "r²SCAN": 620.73, "RPBE": 620.67, "PBEsol": 620.63}, {"member": "bare Rh(111)", "note": "3d5/2 of I in HI, bonded to H, and to 3 Rh of the surface; its sort is unchecked against measurements", "r²SCAN": 620.83, "RPBE": 620.78, "PBEsol": 620.75}, {"member": "bare Ir(111)", "note": "3d5/2 of I in HI, bonded to H, and to Ir of the surface; its sort is unchecked against measurements", "r²SCAN": 620.77, "RPBE": 620.72, "PBEsol": 620.67}], "agreement": {"margin": 0.1, "all methods": {"on_each_member's_sign": {"agree": 5, "disagree": 0}, "on_each_pair's_order": {"agree": 4, "disagree": 0, "too_close_to_tell": 6}}, "RPBE against r²SCAN": {"on_each_member's_sign": {"agree": 5, "disagree": 0}, "on_each_pair's_order": {"agree": 4, "disagree": 0, "too_close_to_tell": 6}, "mean_difference": -0.054, "mean_absolute_difference_as_percent_of_the_mean_size": 0.0, "mean_absolute_difference_in_changes_between_members_as_percent_of_their_mean_size": 12.1}, "PBEsol against r²SCAN": {"on_each_member's_sign": {"agree": 5, "disagree": 0}, "on_each_pair's_order": {"agree": 4, "disagree": 0, "too_close_to_tell": 6}, "mean_difference": -0.088, "mean_absolute_difference_as_percent_of_the_mean_size": 0.0, "mean_absolute_difference_in_changes_between_members_as_percent_of_their_mean_size": 24.1}}}, {"quantity": "shift from free HI's I bonded to H, in eV", "methods_and_checks": ["Plane-wave PAW DFT in VASP 6.6.1, as the difference of total energies with and without a core hole, corrected on a surface for the hole's periodic images. Each functional takes the same structure, which r²SCAN+rVV10 in our DFT code relaxed, mostly from a learned potential's proposal. Each element's binding energies are tied to one measured line, so the functionals' agreement on their size shows little, and it's their changes between members that test them. The runs have a frozen core, and on our test molecules r²SCAN's 2p shifts of Al, Si, P and S were on average 6 to 7% larger than all-electron PySCF's, by up to 0.6 eV, and some metals' were off by as large a share or more. A small shift whose initial- and final-state parts nearly cancel can be off by a larger one. A member with unlike atoms of an element gives the sort that its note names. Unless the quantity names an element, that atom can be of another element from one member to the next, as the one that binds comes first. Outside metals each face has its own zero, its vacuum level, so a change of binding energy between faces includes that of their potentials, and spectra wouldn't show it as it stands. Members can differ in their site and coverage, and their own records have the known errors."], "members": [{"member": "bare Cu(111)", "note": "3d5/2 of I in HI, bonded to H, and to Cu of the surface; counted from free HI's I bonded to H; its sort is unchecked against measurements", "r²SCAN": -1.88, "RPBE": -2.19, "PBEsol": -1.92}, {"member": "bare Mo(110)", "note": "3d5/2 of I in HI, bonded to H, and to 2 Mo of the surface; counted from free HI's I bonded to H; its sort is unchecked against measurements", "r²SCAN": -1.94, "RPBE": -2.17, "PBEsol": -1.88}, {"member": "bare Ru(0001)", "note": "3d5/2 of I in HI, bonded to H, and to Ru of the surface; counted from free HI's I bonded to H; its sort is unchecked against measurements", "r²SCAN": -1.78, "RPBE": -2.02, "PBEsol": -1.75}, {"member": "bare Rh(111)", "note": "3d5/2 of I in HI, bonded to H, and to 3 Rh of the surface; counted from free HI's I bonded to H; its sort is unchecked against measurements", "r²SCAN": -1.59, "RPBE": -1.81, "PBEsol": -1.52}, {"member": "bare Ir(111)", "note": "3d5/2 of I in HI, bonded to H, and to Ir of the surface; counted from free HI's I bonded to H; its sort is unchecked against measurements", "r²SCAN": -1.23, "RPBE": -1.49, "PBEsol": -1.25}], "agreement": {"margin": 0.1, "all methods": {"on_each_member's_sign": {"agree": 5, "disagree": 0}, "on_each_pair's_order": {"agree": 8, "disagree": 0, "too_close_to_tell": 2}}, "RPBE against r²SCAN": {"on_each_member's_sign": {"agree": 5, "disagree": 0}, "on_each_pair's_order": {"agree": 8, "disagree": 0, "too_close_to_tell": 2}, "mean_difference": -0.252, "mean_absolute_difference_as_percent_of_the_mean_size": 15.0, "mean_absolute_difference_in_changes_between_members_as_percent_of_their_mean_size": 12.3}, "PBEsol against r²SCAN": {"on_each_member's_sign": {"agree": 5, "disagree": 0}, "on_each_pair's_order": {"agree": 8, "disagree": 0, "too_close_to_tell": 2}, "mean_difference": 0.02, "mean_absolute_difference_as_percent_of_the_mean_size": 2.6, "mean_absolute_difference_in_changes_between_members_as_percent_of_their_mean_size": 17.5}}}, {"quantity": "shift from the substrate's own line, of a surface atom that the species has changed, in eV", "methods_and_checks": ["Plane-wave PAW DFT in VASP 6.6.1, as the difference of total energies with and without a core hole, corrected on a surface for the hole's periodic images. Each functional takes the same structure, which r²SCAN+rVV10 in our DFT code relaxed, mostly from a learned potential's proposal. Each element's binding energies are tied to one measured line, so the functionals' agreement on their size shows little, and it's their changes between members that test them. The runs have a frozen core, and on our test molecules r²SCAN's 2p shifts of Al, Si, P and S were on average 6 to 7% larger than all-electron PySCF's, by up to 0.6 eV, and some metals' were off by as large a share or more. A small shift whose initial- and final-state parts nearly cancel can be off by a larger one. A member with unlike atoms of an element gives the sort that its note names. Unless the quantity names an element, that atom can be of another element from one member to the next, as the one that binds comes first. Outside metals each face has its own zero, its vacuum level, so a change of binding energy between faces includes that of their potentials, and spectra wouldn't show it as it stands. Members can differ in their site and coverage, and their own records have the known errors."], "members": [{"member": "bare Cu(111)", "note": "2p3/2 of surface Cu bonded to 9 Cu, and to I of the species; its sort is unchecked against measurements", "r²SCAN": -0.06, "RPBE": -0.07, "PBEsol": -0.08}, {"member": "bare Mo(110)", "note": "3d5/2 of surface Mo bonded to 10 Mo, and to I of the species; its sort is unchecked against measurements", "r²SCAN": -0.19, "RPBE": -0.21, "PBEsol": -0.21}, {"member": "bare Ru(0001)", "note": "3d5/2 of surface Ru bonded to 9 Ru, and to I of the species; its sort is unchecked against measurements", "r²SCAN": -0.31, "RPBE": -0.29, "PBEsol": -0.27}, {"member": "bare Rh(111)", "note": "3d5/2 of surface Rh bonded to 9 Rh, and to I of the species; its sort is unchecked against measurements", "r²SCAN": -0.34, "RPBE": -0.35, "PBEsol": -0.35}, {"member": "bare Ir(111)", "note": "4f7/2 of surface Ir bonded to 9 Ir, and to I of the species; its sort is unchecked against measurements", "r²SCAN": -0.23, "RPBE": -0.24, "PBEsol": -0.23}], "agreement": {"margin": 0.1, "all methods": {"on_each_member's_sign": {"agree": 4, "disagree": 0, "too_close_to_tell": 1}, "on_each_pair's_order": {"agree": 6, "disagree": 0, "too_close_to_tell": 4}}, "RPBE against r²SCAN": {"on_each_member's_sign": {"agree": 4, "disagree": 0, "too_close_to_tell": 1}, "on_each_pair's_order": {"agree": 6, "disagree": 0, "too_close_to_tell": 4}, "mean_difference": -0.006, "mean_absolute_difference_as_percent_of_the_mean_size": 6.2, "mean_absolute_difference_in_changes_between_members_as_percent_of_their_mean_size": 11.8}, "PBEsol against r²SCAN": {"on_each_member's_sign": {"agree": 4, "disagree": 0, "too_close_to_tell": 1}, "on_each_pair's_order": {"agree": 6, "disagree": 0, "too_close_to_tell": 4}, "mean_difference": -0.002, "mean_absolute_difference_as_percent_of_the_mean_size": 8.0, "mean_absolute_difference_in_changes_between_members_as_percent_of_their_mean_size": 20.6}}}]}